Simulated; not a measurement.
{"formula": "K2Ge3Br8", "space_group": "C2/m", "property": "orbital make-up of the electronic states", "method": {"name": "r²SCAN+rVV10, with Löwdin's projections of the states", "program": "our DFT code", "known_error": "In our tests on 61 crystals, our DFT code and VASP agreed within 0.05 eV on a centre and 1 point on a share nine times in ten, but another choice of orbitals often changes a share by 10 to 60% of itself, and typically moves a centre by 0.1 eV, or by 0.3 for an early metal's d and 0.7 for a metal's p."}, "notes": ["Our DFT code projects the states on free atoms' orbitals, made orthogonal by Löwdin's method, and our own script averages over energy, so counts and shares are approximate.", "A shell's centre is the mean energy of the middle 80% of its filled states, over all its element's atoms, and its marks are the means around their 10% and 90% points. Its count includes its share of the bonds, so a formally empty shell has one too.", "Energies are from the valence-band top, and states are counted down to −17 eV. A shell may have gaps between its marks, so its centre is a mean and needn't be a level. Weight in a distant band can pull a mark far out, and the centre too.", "The shares of the highest filled and the lowest empty state are means over any states that are degenerate with them. Those within 0.3 eV can differ, since a flatter band nearby can outweigh that state.", "The rest of the states lies in shells that aren't named, such as most elements' outer s, or in no orbital, as between the atoms. Most metals' empty p shells aren't projected on, so their neighbours' counts and shares take in part of that weight.", "These states are calculated without spin–orbit coupling, which would split Br 4p.", "The remaining notes are on the crystal's structure and ground state.", "The gap of a halide in r²SCAN+rVV10 is typically 25 to 35% too narrow, by our tests."], "values": {"filled_shells": {"K 3p": {"electrons_per_atom": 6.0, "centre_eV": -12.68, "lower_mark_eV": -12.7, "upper_mark_eV": -12.6}, "Ge 4s": {"electrons_per_atom": 2.0, "centre_eV": -5.94, "lower_mark_eV": -8.6, "upper_mark_eV": -0.2}, "Ge 4p": {"electrons_per_atom": 1.6, "centre_eV": null, "lower_mark_eV": null, "upper_mark_eV": -2.3}, "Br 4p": {"electrons_per_atom": 5.4, "centre_eV": -2.04, "lower_mark_eV": -3.9, "upper_mark_eV": -0.7}}, "shares_within_0.3_eV_of_the_valence_band_top_percent": {"Br 4p": 74, "Ge 4s": 24, "Ge 4p": 1, "the rest": 2}, "shares_within_0.3_eV_of_the_conduction_band_bottom_percent": {"Ge 4p": 72, "Br 4p": 11, "the rest": 17}, "shares_of_the_highest_filled_state_percent": {"Br 4p": 74, "Ge 4s": 24, "the rest": 1}, "shares_of_the_lowest_empty_state_percent": {"Ge 4p": 71, "Br 4p": 8, "the rest": 21}}, "structure": {"cell": {"a": 15.672, "b": 8.075, "c": 7.135, "beta": 107.25}, "sites": [["K", "4i", 0.2584, 0, 0.8268], ["Ge", "2a", 0, 0, 0], ["Ge", "4h", 0, 0.2584, 0.5], ["Br", "4i", 0.1134, 0, 0.3893], ["Br", "4i", 0.3923, 0, 0.5584], ["Br", "8j", 0.1039, 0.2436, 0.8935]], "relaxed_in": "r²SCAN+rVV10", "starting_structure": "a calculated one from the Alexandria database"}, "ground_state": {"method": "r²SCAN+rVV10", "program": "our DFT code", "energy_above_hull_meV_per_atom": 41, "magnetic_order": "none"}, "notes_on_the_results": {"notes": ["Part of Ge 4p lies far down, among the s bands, which pull its lower mark down to −13.7 eV, and can pull its centre too, which comes out at −4.13 eV, so neither is given as a value.", "The highest energy at which K 3p holds most of the states is −12.59 eV, and the next band begins 4.90 eV above that."]}, "run_times": {"this_property": ["Our DFT code, r²SCAN+rVV10 single point with density of states (13 atoms, 4×4×4 k-mesh, 8×8×8 k-mesh for the density of states): 56 s on 16 vCPUs (Intel Xeon)."]}}